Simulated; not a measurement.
{"material": "amorphous Si₇₄H₂₆ at 1.986 g/cm³", "nominal_atomic_percent": {"H": 26.0, "Si": 74.0}, "how_its_cells_were_made": "Learned potentials (NEPs) cooled 6 melts of about 123 atoms (starting temperature 2000 to 2300 K) at 4.5 to 280 K/ps, at the stated density. Of several coolings of each, the amorphous one of lowest energy was annealed by the learned potential PET-MAD. The amorphous ones were 6 from NEP89. VASP, in r²SCAN+rVV10 without spin, then relaxed each glass's atoms at 0 K. Springs hindered gas molecules from forming while it was hot. The density is an input. So fast a quench leaves far more dangling bonds than a real film has, and the composition may really crystallise or unmix.", "cell": "Number 5 of 6. One cell's values scatter about the glass's.", "atoms_in_the_cell": {"H": 32, "Si": 91}, "structure": {"method": "A learned potential's quench, last relaxed in r²SCAN+rVV10 by our DFT code.", "cubic_cell_side_angstrom": 12.934, "positions_angstrom": {"H": [[4.05, 5.87, 0.94], [3.8, 12.22, 6.0], [4.97, 2.74, 0.72], [3.23, 1.81, 4.71], [0.84, 11.86, 6.09], [11.27, 2.15, 12.86], [9.28, 0.84, 12.18], [0.47, 10.52, 4.28], [4.33, 0.15, 9.13], [5.92, 2.98, 4.33], [2.25, 3.96, 3.26], [1.29, 2.24, 9.52], [10.32, 5.41, 2.02], [2.68, 4.41, 11.96], [5.4, 2.1, 8.14], [1.97, 2.27, 7.32], [7.81, 12.03, 9.93], [8.38, 1.11, 9.64], [12.65, 1.71, 11.27], [7.66, 0.25, 7.61], [12.67, 0.59, 6.83], [1.82, 0.5, 6.1], [10.59, 0.45, 9.77], [2.56, 7.55, 0.23], [5.58, 4.64, 10.88], [8.49, 5.42, 0.61], [4.55, 3.01, 6.28], [8.08, 2.78, 1.33], [0.7, 0.56, 8.57], [3.76, 12.71, 3.47], [4.13, 5.14, 9.65], [8.85, 3.52, 11.87]], "Si": [[3.39, 10.97, 5.3], [5.33, 11.18, 11.6], [6.41, 5.18, 7.78], [12.04, 12.91, 2.18], [10.72, 9.8, 4.37], [3.76, 3.94, 3.37], [12.91, 2.95, 4.71], [0.13, 9.27, 1.26], [4.27, 9.84, 8.35], [8.44, 9.36, 4.37], [0.5, 5.57, 2.03], [9.77, 4.16, 5.86], [8.54, 12.3, 6.8], [7.83, 6.75, 0.79], [8.22, 9.11, 10.88], [0.07, 6.02, 12.68], [3.78, 4.14, 5.71], [11.09, 11.98, 9.71], [1.92, 11.57, 10.66], [3.72, 8.36, 10.02], [4.96, 8.83, 11.9], [1.94, 1.64, 1.25], [4.12, 11.8, 0.61], [0.28, 3.18, 2.23], [12.79, 11.46, 0.51], [8.43, 9.01, 8.59], [11.38, 7.03, 11.29], [7.51, 7.2, 4.71], [6.76, 2.05, 5.16], [7.12, 10.89, 5.57], [8.57, 12.44, 2.14], [0.26, 2.81, 10.43], [11.36, 6.07, 2.87], [9.85, 10.83, 8.04], [9.56, 6.99, 8.05], [8.42, 2.38, 8.88], [4.17, 2.2, 1.86], [9.02, 2.0, 2.19], [6.8, 12.83, 3.93], [11.68, 5.09, 4.92], [1.26, 0.16, 2.95], [8.92, 2.47, 4.46], [6.82, 7.4, 11.67], [2.16, 9.13, 2.33], [7.93, 10.11, 2.18], [0.64, 10.81, 7.11], [11.26, 2.08, 1.42], [8.29, 5.82, 6.48], [4.24, 5.99, 2.42], [2.23, 6.99, 3.23], [1.84, 1.3, 4.87], [9.88, 0.46, 5.22], [5.82, 9.19, 2.39], [1.91, 12.5, 12.85], [11.71, 3.97, 9.02], [6.67, 5.42, 10.23], [10.38, 2.76, 7.64], [9.12, 12.38, 12.72], [4.04, 11.74, 9.7], [9.35, 8.55, 1.16], [0.39, 12.11, 9.02], [10.43, 11.96, 3.5], [0.4, 4.9, 7.71], [3.57, 6.31, 8.95], [6.4, 9.45, 7.43], [2.5, 9.42, 6.75], [4.87, 0.08, 2.52], [4.01, 9.52, 1.0], [4.24, 6.2, 6.71], [11.48, 9.95, 6.59], [1.6, 9.18, 10.63], [5.21, 9.79, 4.56], [10.22, 5.58, 9.86], [7.61, 11.36, 11.26], [5.63, 7.89, 5.87], [11.69, 1.48, 6.18], [12.86, 7.85, 9.63], [1.24, 7.99, 12.6], [0.01, 6.55, 6.18], [1.69, 3.47, 6.47], [11.66, 7.88, 7.56], [8.56, 4.11, 10.52], [6.4, 6.91, 2.64], [1.78, 10.95, 3.69], [11.0, 11.18, 11.92], [1.33, 4.63, 11.36], [2.2, 7.25, 5.65], [10.24, 8.95, 11.99], [6.55, 2.79, 7.5], [11.28, 8.4, 2.57], [1.38, 5.98, 9.46]]}}, "density": {"method": "It's an input.", "g_per_cm3": 1.99}, "pressure": {"method": "The static pressure at that density, in r²SCAN+rVV10 by our DFT code.", "known_error": "It was within 1.5 GPa of VASP's in 19 films. It depends on the quench, and isn't a prediction of a deposited film's stress.", "gpa": 1.4}, "thermal_conductivity": {"method": "Calculated by the harmonic theory of Allen and Feldman, in r²SCAN+rVV10 without spin, by our plane-wave PAW DFT code. That relaxed the cell's atoms again at its volume, to 0.003 eV/Å, and found its force constants by perturbation theory, at 500 eV and the k-point (¼, ¼, ¼). They were interpolated to 4×4×4 wavevectors. The long-ranged forces of the Born charges are left out in this cell, where the filled and empty levels at that k-point, which may be a defect's, lie within 0.5 eV, and the levels there are smeared by 0.05 eV. A mode's diffusivity sums its couplings to the others by the heat flux, and we gave that sum's delta function a Gaussian's standard deviation of 1.1 meV, which is four spacings of the lower half of the modes. The modes have Bose–Einstein statistics, and the structure is frozen at every temperature. Anharmonicity, the long free paths of sound waves, any electrons' heat and a film's interfaces are left out.", "known_error": "It failed its check, and can read far too low. For 17 films of silicon nitride, silicon and carbon at room temperature, it gave a median 0.7 of the measured value, and 0.4 to 1.0 for eight in ten. It told them apart no better than one constant does. Hydrogenated silicon came out at a third of the measured value, and a bulk diamond-like carbon at under a tenth. Three carbon films read 0.8 to 1.5 at room temperature, and 0.4 to 0.9 at 100 K.", "cautions": ["Some of these results are doubtful; see the notes after them."], "at_300_k_w_per_m_k": 0.523, "along_x_y_and_z_at_300_k_w_per_m_k": [0.533, 0.464, 0.572], "by_temperature_w_per_m_k": {"100 K": 0.32, "150 K": 0.413, "200 K": 0.467, "250 K": 0.501, "300 K": 0.523, "400 K": 0.548, "500 K": 0.56, "600 K": 0.568}, "notes_on_the_results": {"cautions": ["In this cell, halving or doubling the Gaussian changes the value at 100 K by 11%."]}}, "run_times": ["r²SCAN+rVV10 relaxation, perturbation theory and Allen–Feldman sums in our DFT code (123 atoms): 2,029 s on 16 vCPUs (AMD EPYC)."]}